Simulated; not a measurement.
{"material": "amorphous SiO₂/largely crystalline HfO₂ with an oxide layer of 75% Nb and 25% La", "family": "dipole layers between amorphous silica and largely crystalline hafnia", "design": {"dopant": "Nb", "codopant": "La", "share": 25}, "added_cations_1e14_per_cm2": {"La": 1.81, "Nb": 5.44}, "method": "Learned potentials made this structure. NEP89 quenched the two films, and PET-MAD relaxed them, and then, with every mass set to 25 u, melted the middle of the stack at 5000 K, held it at 3200 K for 4.5 ps, cooled it to 1400 K in 9 ps and then to 100 K, and relaxed it. r²SCAN at 500 eV (PAW, Γ point, dipole correction) then relaxed it for up to 12 steps, towards 0.12 eV/Å. Atoms tagged 0 stayed where the potentials put them, and those tagged 2 moved as one body. The undoped stacks' and crystalline oxides' values were calculated beforehand in the DFT code, with the same PAW files. A threshold shift is the vacuum step of a blank, which is the same stack with a layer of HfO₂, less this stack's.", "check_against_measurements": "This method missed its check: for six elements, differences between mean shifts were 0.32 V off, where 0.25 was allowed and predicting no change gives 0.44. That supports a large change's direction, and not its size. The other quantities are unchecked. No measured shift was compared for Nb.", "limits": "There is no silicon channel, gate metal or fixed charge, and the layer was put at the interface by hand. The potentials have no explicit long-range electrostatics. PET-MAD's energies favour large dipoles more than r²SCAN's do, so it probably exaggerates differences between layers. The slab's free faces can set its gap. The melt's height is fixed by an assumed volume for each oxide, which the added thickness mostly repeats.", "note": "This is one small glass. Its step scatters from glass to glass by 0.6 to 1.2 V, depending on the layer, so only the mean of many is a prediction. A state's shares are as the DFT code divides it among the atoms, and another division would give other shares.", "zero_of_the_shifts": "The blank only adds HfO₂ to HfO₂, which should shift nothing, yet its vacuum step lies 0.26 ± 0.05 V from that of the stack with no layer, for an unknown cause. So the zero of these shifts is unsure by about that much, and those from the blank were mostly more negative than the measured ones. This layer's mean shift is negative from the blank and positive from the stack with no layer, so the calculation doesn't show which way it moves a threshold.", "threshold_shift_of_all_cells_V": {"mean": -0.256, "standard_error": 0.071, "cells": 127, "mean_from_the_stack_with_no_layer": 0.009}, "r2SCAN": {"vacuum_step_hafnia_less_silica_eV": -0.935, "slab_gap_eV": 3.19, "highest_filled_state_shares": {"O": 0.95, "Si": 0.0, "Hf": 0.05, "La": 0.0, "Nb": 0.0}, "lowest_empty_state_shares": {"O": 0.3, "Si": 0.01, "Hf": 0.02, "La": 0.01, "Nb": 0.66}, "threshold_shift_V": -0.97, "largest_force_left_eV_per_angstrom": 0.119, "dopants": {"La": {"effective_coordination_number": 5.66, "oxygen_bond_angstrom": 2.477, "share_of_its_oxygens_on_Si": 0.25, "share_of_its_oxygens_on_Hf": 0.33}, "Nb": {"effective_coordination_number": 4.61, "oxygen_bond_angstrom": 1.922, "share_of_its_oxygens_on_Si": 0.31, "share_of_its_oxygens_on_Hf": 0.42}}, "Si_O_Si_bridges": 42, "oxygens_on_one_Si": 12, "O_O_bonds": 0}, "structure_from_the_learned_potentials": {"cell_angstrom": [10.5, 10.5, 30.0], "elements": "O O O O O Si O Si O O O O Si O Si O Si O Si O O O O Si O Si Si Si O Si O O O Si O Si Si O Si Si O O Si O O Si O Si O O O O O O O Si Si O O O O Si O O O O O O Si O O Si O Hf O O O O Hf Hf O O Hf O O Hf O O Hf O Hf O O O O O Hf O Hf O O O O O O O Hf O O O Hf Hf Hf O O Hf O Hf Hf O O O Hf Hf Hf O O O O O O Hf Hf Hf O O Hf O O O O O O Hf O O O O La O O O O O O O O O Nb Nb Nb Nb Nb Nb O O O O O La", "tags": "00010111010101100110000000010110111000000010110111001100010111111011110112222121121122112121222212112222122121122112121222111122211211121111121211111111111111111111111111", "positions_angstrom": [[1.98, 3.914, 8.014], [7.871, 2.614, 8.132], [5.545, 5.747, 6.636], [5.214, 8.243, 10.552], [4.013, 0.08, 6.056], [1.644, 1.941, 11.843], [3.295, 4.787, 10.654], [3.568, 7.441, 17.214], [9.98, 6.447, 5.254], [1.161, 3.447, 11.636], [4.756, 4.007, 8.403], [5.86, 9.631, 14.413], [0.583, 4.335, 8.743], [7.294, 9.403, 9.978], [3.883, 8.601, 11.372], [0.914, 9.46, 8.993], [7.845, 2.907, 6.517], [3.093, 2.082, 12.588], [2.099, 10.426, 9.537], [8.814, 4.104, 5.995], [8.344, 1.584, 5.681], [6.611, 7.559, 8.313], [1.002, 4.284, 5.6], [5.262, 9.753, 6.672], [1.362, 9.98, 6.479], [8.335, 0.04, 6.204], [10.143, 5.045, 6.094], [9.463, 0.663, 11.769], [5.351, 8.254, 6.048], [4.68, 2.579, 12.376], [0.379, 1.121, 12.46], [2.798, 0.661, 8.307], [8.186, 7.001, 10.823], [8.108, 8.644, 11.181], [3.942, 9.535, 12.7], [9.176, 7.733, 5.892], [5.084, 4.227, 6.834], [10.095, 8.07, 7.189], [2.203, 3.553, 6.426], [0.196, 9.522, 7.544], [6.27, 3.27, 6.266], [4.989, 9.603, 8.259], [4.733, 0.056, 13.633], [9.394, 0.018, 7.459], [8.851, 1.657, 10.614], [4.732, 4.296, 10.013], [2.123, 1.965, 6.121], [1.758, 4.89, 11.22], [9.479, 9.589, 11.246], [5.932, 5.36, 10.382], [6.756, 10.362, 6.543], [8.835, 9.25, 5.275], [3.329, 7.204, 11.855], [1.467, 2.823, 15.727], [10.26, 2.956, 8.916], [2.582, 0.539, 6.708], [6.294, 7.138, 6.765], [2.975, 9.396, 10.35], [7.734, 7.048, 6.084], [5.176, 3.798, 13.296], [8.299, 4.272, 10.232], [7.454, 5.484, 10.974], [7.457, 5.293, 12.598], [3.251, 7.762, 18.809], [1.772, 1.201, 10.434], [10.331, 5.324, 7.697], [4.995, 2.892, 10.806], [0.823, 5.315, 9.985], [8.746, 2.855, 9.506], [5.457, 1.196, 12.76], [3.7, 4.014, 6.017], [5.999, 8.743, 9.241], [8.784, 4.403, 19.772], [1.755, 7.28, 23.218], [5.252, 0.597, 24.746], [0.004, 0.911, 22.92], [5.251, 3.404, 24.684], [1.573, 4.665, 20.576], [8.755, 2.03, 23.213], [3.149, 1.932, 16.387], [7.626, 8.663, 12.741], [1.752, 0.598, 24.741], [3.399, 3.626, 20.645], [4.875, 6.56, 16.946], [5.256, 8.658, 24.692], [5.256, 7.282, 23.223], [9.292, 8.956, 14.763], [0.072, 7.066, 18.986], [3.505, 9.946, 24.318], [3.753, 10.481, 20.135], [0.006, 9.948, 24.316], [7.031, 1.027, 19.756], [3.504, 0.912, 22.926], [8.755, 5.845, 24.743], [5.25, 5.844, 24.746], [7.008, 8.69, 22.741], [1.798, 0.957, 19.385], [0.004, 6.164, 22.924], [1.827, 6.076, 19.13], [5.17, 7.592, 20.996], [1.753, 5.844, 24.739], [3.504, 6.165, 22.923], [1.751, 3.405, 24.679], [7.004, 6.165, 22.931], [1.349, 5.828, 12.476], [3.498, 3.434, 22.729], [0.002, 4.694, 24.308], [5.803, 9.757, 18.456], [0.004, 8.685, 22.738], [3.773, 5.123, 19.283], [10.411, 3.371, 20.474], [3.5, 4.694, 24.31], [5.253, 2.03, 23.217], [0.812, 4.666, 17.994], [3.543, 3.889, 16.858], [7.006, 9.948, 24.322], [6.055, 4.822, 20.717], [1.753, 2.029, 23.21], [7.19, 3.166, 20.451], [1.758, 8.656, 24.687], [8.753, 3.406, 24.682], [10.499, 3.436, 22.725], [10.353, 8.341, 20.492], [5.133, 4.804, 17.777], [5.335, 9.974, 16.414], [9.064, 9.382, 19.284], [7.002, 3.439, 22.731], [7.004, 0.915, 22.932], [8.756, 8.657, 24.695], [3.971, 0.652, 14.948], [5.183, 2.355, 20.981], [7.002, 4.695, 24.315], [6.828, 6.561, 20.441], [3.402, 8.621, 20.626], [1.785, 7.344, 21.024], [8.759, 0.598, 24.743], [5.077, 1.134, 19.256], [3.419, 2.387, 19.051], [0.199, 2.026, 19.111], [8.731, 3.656, 16.396], [8.84, 2.262, 21.182], [3.513, 8.688, 22.736], [7.675, 6.186, 15.023], [8.756, 7.284, 23.224], [8.387, 1.318, 17.604], [2.314, 0.612, 17.492], [6.098, 4.15, 15.897], [1.609, 7.746, 14.289], [9.02, 5.672, 17.59], [8.668, 7.26, 21.087], [0.021, 5.545, 15.526], [6.447, 3.251, 18.406], [3.766, 8.796, 16.407], [7.37, 9.571, 16.518], [2.272, 6.474, 17.018], [1.325, 9.704, 20.211], [1.864, 2.204, 21.11], [5.125, 1.366, 17.144], [2.805, 6.642, 13.623], [1.552, 4.632, 16.16], [7.756, 10.299, 18.389], [6.228, 5.302, 14.222], [7.874, 9.965, 14.342], [7.313, 2.615, 16.543], [7.252, 1.311, 15.218], [8.466, 0.69, 13.047], [6.91, 6.209, 18.526], [2.67, 5.08, 14.638], [4.893, 6.534, 14.054], [9.654, 6.814, 13.799]]}, "structure_after_r2SCAN": {"cell_angstrom": [10.5, 10.5, 30.0], "elements": "O O O O O Si O Si O O O O Si O Si O Si O Si O O O O Si O Si Si Si O Si O O O Si O Si Si O Si Si O O Si O O Si O Si O O O O O O O Si Si O O O O Si O O O O O O Si O O Si O Hf O O O O Hf Hf O O Hf O O Hf O O Hf O Hf O O O O O Hf O Hf O O O O O O O Hf O O O Hf Hf Hf O O Hf O Hf Hf O O O Hf Hf Hf O O O O O O Hf Hf Hf O O Hf O O O O O O Hf O O O O La O O O O O O O O O Nb Nb Nb Nb Nb Nb O O O O O La", "tags": "00010111010101100110000000010110111000000010110111001100010111111011110112222121121122112121222212112222122121122112121222111122211211121111121211111111111111111111111111", "positions_angstrom": [[1.98, 3.914, 8.014], [7.871, 2.614, 8.132], [5.545, 5.747, 6.636], [5.156, 8.047, 10.493], [4.013, 0.08, 6.056], [1.618, 1.818, 11.87], [3.263, 4.619, 10.683], [3.466, 6.937, 17.199], [9.98, 6.447, 5.254], [1.097, 3.304, 11.596], [4.756, 4.007, 8.403], [5.81, 9.325, 14.281], [0.583, 4.335, 8.743], [7.215, 9.32, 10.064], [3.812, 8.384, 11.306], [0.914, 9.46, 8.993], [7.845, 2.907, 6.517], [3.05, 2.008, 12.64], [2.152, 10.348, 9.526], [8.814, 4.104, 5.995], [8.344, 1.584, 5.681], [6.611, 7.559, 8.313], [1.002, 4.284, 5.6], [5.262, 9.753, 6.672], [1.362, 9.98, 6.479], [8.335, 0.04, 6.204], [10.143, 5.045, 6.094], [9.431, 0.497, 11.725], [5.351, 8.254, 6.048], [4.648, 2.389, 12.361], [0.343, 0.965, 12.419], [2.798, 0.661, 8.307], [8.142, 6.847, 10.755], [8.1, 8.473, 11.151], [3.847, 9.336, 12.614], [9.176, 7.733, 5.892], [5.084, 4.227, 6.834], [10.095, 8.07, 7.189], [2.203, 3.553, 6.426], [0.196, 9.522, 7.544], [6.27, 3.27, 6.266], [4.989, 9.603, 8.259], [4.678, -0.206, 13.574], [9.394, 0.018, 7.459], [8.866, 1.525, 10.566], [4.703, 4.16, 10.032], [2.123, 1.965, 6.121], [1.725, 4.752, 11.237], [9.461, 9.426, 11.184], [5.898, 5.202, 10.453], [6.756, 10.362, 6.543], [8.835, 9.25, 5.275], [3.27, 6.999, 11.836], [1.43, 2.389, 15.543], [10.26, 2.956, 8.916], [2.582, 0.539, 6.708], [6.294, 7.138, 6.765], [2.979, 9.202, 10.237], [7.734, 7.048, 6.084], [5.235, 3.578, 13.272], [8.29, 4.145, 10.291], [7.427, 5.347, 11.006], [7.463, 5.18, 12.634], [3.127, 7.19, 18.792], [1.888, 1.071, 10.494], [10.331, 5.324, 7.697], [4.945, 2.724, 10.785], [0.822, 5.271, 10.012], [8.759, 2.775, 9.511], [5.375, 0.974, 12.73], [3.7, 4.014, 6.017], [5.949, 8.693, 9.255], [8.667, 3.75, 19.717], [1.578, 6.616, 23.176], [5.076, -0.067, 24.703], [-0.172, 0.246, 22.877], [5.075, 2.74, 24.641], [1.403, 4.019, 20.47], [8.579, 1.366, 23.17], [2.994, 1.431, 16.393], [7.661, 8.406, 12.719], [1.576, -0.067, 24.698], [3.223, 2.985, 20.589], [4.778, 6.058, 16.955], [5.08, 7.993, 24.649], [5.079, 6.617, 23.18], [9.303, 8.735, 14.728], [-0.053, 6.476, 18.931], [3.329, 9.282, 24.275], [3.613, 9.853, 20.039], [-0.17, 9.284, 24.273], [6.885, 0.454, 19.686], [3.328, 0.247, 22.883], [8.578, 5.18, 24.7], [5.073, 5.179, 24.703], [6.832, 8.025, 22.698], [1.639, 0.32, 19.315], [-0.172, 5.499, 22.881], [1.715, 5.477, 19.074], [4.98, 6.955, 20.968], [1.576, 5.18, 24.696], [3.328, 5.5, 22.88], [1.574, 2.74, 24.636], [6.827, 5.501, 22.888], [1.313, 5.651, 12.518], [3.321, 2.77, 22.686], [-0.175, 4.029, 24.265], [5.721, 9.204, 18.344], [-0.172, 8.02, 22.695], [3.636, 4.511, 19.263], [10.252, 2.707, 20.457], [3.324, 4.03, 24.267], [5.077, 1.365, 23.174], [0.745, 4.135, 17.838], [3.462, 3.393, 16.791], [6.829, 9.283, 24.279], [5.934, 4.222, 20.644], [1.577, 1.365, 23.167], [7.05, 2.557, 20.399], [1.581, 7.991, 24.644], [8.576, 2.741, 24.639], [10.323, 2.771, 22.682], [10.192, 7.73, 20.442], [5.032, 4.293, 17.768], [5.241, 9.48, 16.309], [8.938, 8.806, 19.22], [6.826, 2.774, 22.688], [6.828, 0.251, 22.889], [8.58, 7.992, 24.652], [3.869, 0.261, 14.899], [5.01, 1.742, 20.914], [6.826, 4.03, 24.272], [6.67, 5.984, 20.424], [3.214, 8.023, 20.611], [1.619, 6.699, 20.975], [8.583, -0.066, 24.7], [4.927, 0.527, 19.19], [3.243, 1.776, 18.964], [0.054, 1.405, 19.059], [8.701, 3.146, 16.342], [8.671, 1.609, 21.142], [3.336, 8.023, 22.693], [7.688, 5.862, 15.117], [8.579, 6.619, 23.181], [8.25, 0.824, 17.565], [2.078, 0.069, 17.397], [6.088, 3.784, 15.894], [1.676, 7.491, 14.383], [8.94, 5.163, 17.538], [8.525, 6.638, 21.043], [-0.028, 5.13, 15.42], [6.312, 2.7, 18.343], [3.685, 8.294, 16.389], [7.282, 9.135, 16.408], [2.178, 5.973, 16.973], [1.193, 9.078, 20.205], [1.706, 1.553, 21.06], [4.961, 0.816, 17.111], [2.826, 6.407, 13.646], [1.504, 4.186, 16.023], [7.654, 9.772, 18.31], [6.229, 5.031, 14.265], [7.849, 9.686, 14.283], [7.239, 2.183, 16.522], [7.144, 0.934, 15.158], [8.423, 0.461, 12.996], [6.808, 5.655, 18.512], [2.663, 4.783, 14.565], [4.917, 6.282, 14.086], [9.646, 6.557, 13.837]]}, "run_times": ["melt and quench of 2 cells with the learned potential PET-MAD, 64 runs (170 atoms): 2,543 to 5,488 s each on 4 vCPUs (AMD EPYC, Intel Xeon).", "r²SCAN relaxation, 128 runs (170 atoms): 110 to 845 s each on 16 vCPUs (AMD EPYC, Intel Xeon).", "HSE06 single point, 4 runs (170 atoms): 463 to 545 s each on 16 vCPUs (AMD EPYC)."]}